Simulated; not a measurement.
{"formula": "Na2Pt(OH)6", "space_group": "P-3", "property": "infrared spectrum", "method": {"name": "r²SCAN+rVV10, from the harmonic vibrations at Γ and the Born charges, with the response to a field in r²SCAN", "program": "dft", "known_error": "In our tests of r²SCAN on 200 measured infrared and Raman lines of 41 crystals, half of the frequencies were within 1.6% and nine in ten within 7%, soft ones worst, but no intensity was compared with a measurement."}, "notes": ["By symmetry, the optical modes are 7Ag + 7Eg, seen in Raman spectra alone; and 7Au + 7Eu, seen in infrared spectra alone.", "Only a few kinds of bond are examined in naming a mode's motion, so it may also stretch others.", "The lines are at their harmonic, transverse frequencies. Stability away from Γ wasn't calculated. Intensities are areas, averaged over directions and for a mole of the formula as it's written. A relative one has the largest as 100, and is null where symmetry forbids the line. Brackets give the direction of the field that is absorbed. Only the main shares of the kinetic energy are given.", "Harmonic stretches of bonds to H lie several per cent above the real ones.", "The values leave out spin–orbit coupling.", "The remaining notes are on the crystal's structure and ground state.", "In our tests on compounds of Rh, Ir, Pd, Pt or Au with oxygen or a halogen, the gap in r²SCAN+rVV10 was typically 30 to 50% narrower than HSE06's, which may itself be too wide."], "values": {"infrared_active_lines": 14, "strongest_line_cm-1": 3538, "its_intensity_km_per_mol": 4455, "total_intensity_km_per_mol": 8834, "highest_polar_longitudinal_frequency_cm-1": 3611, "lines": [{"frequency_cm-1": 114, "symmetry": "Ag", "relative_intensity": null, "raman_active": true, "kinetic_energy": "Na 48%, O 48%"}, {"frequency_cm-1": 169, "symmetry": "Au (∥ c)", "relative_intensity": 2, "raman_active": false, "kinetic_energy": "Na 75%, Pt 19%"}, {"frequency_cm-1": 188, "symmetry": "Eg", "relative_intensity": null, "raman_active": true, "kinetic_energy": "O 55%, Na 41%", "motion": "shifts OH groups"}, {"frequency_cm-1": 200, "symmetry": "Eu (⊥ c)", "relative_intensity": 6, "raman_active": false, "kinetic_energy": "Na 67%, Pt 20%"}, {"frequency_cm-1": 226, "symmetry": "Ag", "relative_intensity": null, "raman_active": true, "kinetic_energy": "Na 51%, O 46%"}, {"frequency_cm-1": 242, "symmetry": "Eg", "relative_intensity": null, "raman_active": true, "kinetic_energy": "O 61%, Na 38%", "motion": "shifts OH groups"}, {"frequency_cm-1": 295, "symmetry": "Au (∥ c)", "relative_intensity": 4, "raman_active": false, "kinetic_energy": "O 85%", "motion": "shifts OH groups"}, {"frequency_cm-1": 309, "symmetry": "Eu (⊥ c)", "relative_intensity": 3, "raman_active": false, "kinetic_energy": "O 81%", "motion": "shifts OH groups"}, {"frequency_cm-1": 329, "symmetry": "Eg", "relative_intensity": null, "raman_active": true, "kinetic_energy": "O 73%, Na 20%", "motion": "shifts OH groups"}, {"frequency_cm-1": 338, "symmetry": "Eu (⊥ c)", "relative_intensity": 0, "raman_active": false, "kinetic_energy": "O 81%", "motion": "shifts OH groups"}, {"frequency_cm-1": 345, "symmetry": "Ag", "relative_intensity": null, "raman_active": true, "kinetic_energy": "O 94%", "motion": "shifts OH groups"}, {"frequency_cm-1": 376, "symmetry": "Au (∥ c)", "relative_intensity": 4, "raman_active": false, "kinetic_energy": "O 87%", "motion": "shifts OH groups"}, {"frequency_cm-1": 504, "symmetry": "Au (∥ c)", "relative_intensity": 13, "raman_active": false, "kinetic_energy": "O 78%, Pt 16%", "motion": "shifts OH groups"}, {"frequency_cm-1": 510, "symmetry": "Eu (⊥ c)", "relative_intensity": 14, "raman_active": false, "kinetic_energy": "O 77%, Pt 18%", "motion": "shifts OH groups"}, {"frequency_cm-1": 534, "symmetry": "Eg", "relative_intensity": null, "raman_active": true, "kinetic_energy": "O 94%", "motion": "shifts OH groups"}, {"frequency_cm-1": 544, "symmetry": "Ag", "relative_intensity": null, "raman_active": true, "kinetic_energy": "O 96%", "motion": "shifts OH groups"}, {"frequency_cm-1": 682, "symmetry": "Eg", "relative_intensity": null, "raman_active": true, "kinetic_energy": "H 93%", "motion": "turns OH groups"}, {"frequency_cm-1": 730, "symmetry": "Au (∥ c)", "relative_intensity": 13, "raman_active": false, "kinetic_energy": "H 91%", "motion": "turns OH groups"}, {"frequency_cm-1": 741, "symmetry": "Eu (⊥ c)", "relative_intensity": 16, "raman_active": false, "kinetic_energy": "H 92%", "motion": "turns OH groups"}, {"frequency_cm-1": 774, "symmetry": "Ag", "relative_intensity": null, "raman_active": true, "kinetic_energy": "H 95%", "motion": "turns OH groups"}, {"frequency_cm-1": 1111, "symmetry": "Eu (⊥ c)", "relative_intensity": 6, "raman_active": false, "kinetic_energy": "H 92%", "motion": "turns OH groups"}, {"frequency_cm-1": 1125, "symmetry": "Eg", "relative_intensity": null, "raman_active": true, "kinetic_energy": "H 96%", "motion": "turns OH groups"}, {"frequency_cm-1": 1160, "symmetry": "Ag", "relative_intensity": null, "raman_active": true, "kinetic_energy": "H 95%", "motion": "turns OH groups"}, {"frequency_cm-1": 1199, "symmetry": "Au (∥ c)", "relative_intensity": 5, "raman_active": false, "kinetic_energy": "H 96%", "motion": "turns OH groups"}, {"frequency_cm-1": 3472, "symmetry": "Ag", "relative_intensity": null, "raman_active": true, "kinetic_energy": "H 94%", "motion": "stretches O–H"}, {"frequency_cm-1": 3492, "symmetry": "Eu (⊥ c)", "relative_intensity": 11, "raman_active": false, "kinetic_energy": "H 94%", "motion": "stretches O–H"}, {"frequency_cm-1": 3538, "symmetry": "Au (∥ c)", "relative_intensity": 100, "raman_active": false, "kinetic_energy": "H 94%", "motion": "stretches O–H"}, {"frequency_cm-1": 3539, "symmetry": "Eg", "relative_intensity": null, "raman_active": true, "kinetic_energy": "H 94%", "motion": "stretches O–H"}]}, "structure": {"cell": {"a": 5.758, "c": 4.545}, "sites": [["Na", "2d", "1/3", "2/3", -0.056], ["Pt", "1a", 0, 0, 0], ["O", "6g", 0.0216, 0.3025, 0.247], ["H", "6g", 0.1479, 0.3325, 0.4057]], "relaxed_in": "r²SCAN+rVV10", "starting_structure": "a measured one, of the deuterated compound, from the Crystallography Open Database"}, "ground_state": {"method": "r²SCAN+rVV10", "program": "dft", "energy_above_hull_meV_per_atom": 0, "magnetic_order": "none"}, "notes_on_the_results": {"notes": ["The Born charges, as means over directions and each element's atoms, are 1.08 for Na, 2.38 for Pt, −1.25 for O and 0.49 for H. A line's dipole needn't follow from the mean Born charges, since their principal values run from −1.99 to −0.68 for O and from 0.15 to 0.96 for H.", "The remaining notes are on the crystal's structure and ground state.", "Its volume ends 7% smaller than in the measured structure from which it began. The calculation leaves out thermal and zero-point expansion."]}, "run_times": {"this_property": ["r²SCAN+rVV10 finite-difference Γ-point phonons with their ground state (15 atoms, 80 k-points): 30 s on 16 vCPUs (AMD EPYC).", "r²SCAN DFPT permittivity and Born charges with their ground state (15 atoms, 80 k-points, further k-points of its own for the field's response): 9 s on 16 vCPUs (AMD EPYC).", "Together these used 10 vCPU-minutes."]}}